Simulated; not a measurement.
{"formula": "Lu5GaS9", "space_group": "P-1", "property": "point defect", "of": {"defect": "Ga on S's site", "site": ["S", "2i", 0.3493, 0.6766, 0.2794]}, "method": {"name": "DD-RSH-CAM supercell at one k-point, with the atoms held where r²SCAN left them after a search in PBEsol, and corrected for its size", "program": "VASP 6.6.1, with our DFT code for the band gap and the permittivities, and pydefect 0.10.1 for the correction"}, "notes": ["The remaining notes are on the crystal's structure and ground state.", "The gap in r²SCAN is typically 20 to 30% too narrow, by our tests."], "caution": "Some of these results are doubtful; see the notes after them.", "structure": {"cell": {"a": 7.745, "b": 10.045, "c": 10.147, "alpha": 106.29, "beta": 100.27, "gamma": 101.86}, "sites": [["Lu", "2i", 0.0358, 0.1891, 0.4565], ["Lu", "2i", 0.1375, 0.8537, 0.2227], ["Lu", "2i", 0.2486, 0.4896, 0.0101], ["Lu", "2i", 0.3097, 0.8218, 0.8782], ["Lu", "2i", 0.361, 0.1575, 0.7668], ["Ga", "2i", 0.3772, 0.5978, 0.4747], ["S", "2i", 0.0484, 0.6678, 0.9572], ["S", "2i", 0.0869, 0.9819, 0.8147], ["S", "2i", 0.1396, 0.3217, 0.7359], ["S", "2i", 0.1884, 0.6634, 0.6097], ["S", "2i", 0.2324, 0.0038, 0.4942], ["S", "2i", 0.3258, 0.3508, 0.3996], ["S", "2i", 0.3493, 0.6766, 0.2794], ["S", "2i", 0.418, 0.9923, 0.1545], ["S", "2i", 0.4801, 0.3338, 0.0393]], "relaxed_in": "r²SCAN", "starting_structure": "a measured one from the Crystallography Open Database"}, "values": {"host_band_gap_eV": 3.3, "stable_charges": [3, 2, 1, -1], "further_charges_may_be_stable": true, "transition_levels": [{"charges": "+3/+2", "above_valence_band_eV": 1.43, "below_conduction_band_eV": 1.87}, {"charges": "+2/+1", "above_valence_band_eV": 1.73, "below_conduction_band_eV": 1.57}, {"charges": "+1/-1", "above_valence_band_eV": 2.91, "below_conduction_band_eV": 0.4}]}, "ground_state": {"method": "r²SCAN", "program": "our DFT code", "energy_above_hull_meV_per_atom": 0, "magnetic_order": "none"}, "notes_on_the_results": {"notes": ["Charges from +3 to −3 were calculated, in a supercell of 60 atoms whose images lie 11.4 Å apart. There, at one mean-value k-point, away from Γ, VASP relaxed 26 defect structures with PBEsol, and then, with r²SCAN, the best at each charge that the defect held. A relaxation stops, often at its first step in the second functional, once it is predicted to gain under 4 meV more in the first or 8 meV in the second, and that gain is counted. One that runs out of steps may have up to 50 meV left. The size correction (after Kumagai and Oba) uses a static permittivity of 12.2 to 13.5 by axis. Of three sites it is on the one that is lowest at a charge of −3, by 0.93 and 0.94 eV in PBEsol. Its other charges were started only there, and on another site its levels may differ. Of the nine sites that S has, only three were calculated.", "VASP then ran DD-RSH-CAM on eight of the defect's structures and on the perfect cell, with the atoms held. Those are the states that were stable in r²SCAN or might become so, and the hybrid hasn't tested any other charge. The valence-band top is the perfect cell's highest level, moved by r²SCAN's step from its k-point to the true top, and the gap of 3.3 eV is DD-RSH-CAM's by our DFT code. DD-RSH-CAM's share of exact exchange falls from 100% at short range to 18% at long range, which is the inverse of the crystal's electronic permittivity, and is half way between at 0.4 Å.", "As the Fermi level rises through the gap, the defect's charge seems to go from +3 to +2, then +1, then −1. (+3/+2) lies 1.43 eV above the valence-band top and 1.87 eV below the conduction-band bottom. (+2/+1) lies 1.73 eV above the valence-band top and 1.57 eV below the conduction-band bottom. (+1/−1) lies 2.91 eV above the valence-band top and 0.40 eV below the conduction-band bottom. It takes more than one electron at once, but there the charge 0 lies 0.01 eV higher, so near that a negative U isn't shown.", "Counting from the valence-band top, the study from r²SCAN's energies, in HSE06's gap of 2.8 eV, has (+3/+2) at 0.95 eV; (+2/+1) at 1.31 eV; (+1/0) at 2.30 eV; (0/−1) at 2.45 eV. That puts (+3/+2) 1.81 eV, (+2/+1) 1.45 eV, (+1/0) 0.45 eV and (0/−1) 0.31 eV below HSE06's conduction-band bottom. That study's energy at a charge of 0 isn't plain r²SCAN's, whose self-interaction tends to spread a carrier. The trapped electron's energy is taken from its orbital, as calculated in the same structure without that carrier. Not all of that study's levels are settled.", "At a charge of −1, with two unpaired electrons and 45% of the atoms' spin on one Ga, it has 1 Ga at 2.35 Å and 3 Lu at 2.82 to 2.86 Å, where S had 1 Ga at 2.32 Å and 3 Lu at 2.70 to 2.76 Å. At a charge of +1, it has 1 Ga at 2.42 Å, 2 S at 2.57 Å and 2 Lu at 2.89 to 2.95 Å, where S had 1 Ga at 2.32 Å and 3 Lu at 2.70 to 2.76 Å (of which 1 Lu is now 4.28 Å away), and lies 1.4 Å off the site. At a charge of +2, with one unpaired electron and 51% of the atoms' spin on two Ga, it has 2 S at 2.44 Å and 1 Ga at 2.50 Å, where S had 1 Ga at 2.32 Å and 3 Lu at 2.70 to 2.76 Å (of which 3 Lu are now 3.03 to 4.59 Å away), and lies 1.7 Å off the site. At a charge of +3, it has 3 S at 2.48 to 2.54 Å and 1 Ga at 2.56 Å, where S had 1 Ga at 2.32 Å and 3 Lu at 2.70 to 2.76 Å (of which 3 Lu are now 3.76 to 5.54 Å away), and lies 2.6 Å off the site.", "In DD-RSH-CAM some of the charge is in a band at a charge of −2, so that state is left out.", "With self-interaction taken out, the study in r²SCAN traps an electron 0.45 eV from the conduction-band bottom, at a charge of 0. Methods can differ by half an eV or more on such a carrier, even on one structure.", "No charge more positive than +3 was calculated, though it may reach one, so a level may be missing. Each charge's spin was chosen at a k-point that splits degenerate levels, and in PBEsol unless another came close there, so a higher one may be the true one. At a charge of +3 it has moved so far that it is really an interstitial beside a vacancy. Only the nearest neighbours are listed, so longer bonds may be left out.", "The study in r²SCAN has these doubts, which the hybrid hasn't tested. A separate search, for the crystal's doping limits, found this defect lower, with a formation energy at the valence-band top of −1.11 eV at a charge of +5 and −0.53 eV at +3, though perhaps on another site. So a stable charge or a level may be missing or wrong here."], "on_the_method": {"known_error": "This sort of defect wasn't checked systematically, but donors' levels deeper than 0.1 eV were 0.4 eV from measured ones on average, and anion vacancies' 0.2 eV."}}, "run_times": {"this_property": ["Our DFT code, r²SCAN DFPT permittivity and Born charges with their ground state (30 atoms, 36 k-points, further k-points of its own for the field's response): 4.8 min on 16 vCPUs (Intel Xeon).", "Our DFT code, RPA@r²SCAN dielectric matrix at one q-point with its ground state (30 atoms, 1 k-point, 2,994 empty bands, 100 eV screening cutoff): 3.0 min on 16 vCPUs (Intel Xeon).", "Our DFT code, DD-RSH-CAM single point (30 atoms, 12 k-points): 4.6 min on 32 vCPUs (Intel Xeon).", "Our DFT code, r²SCAN single point (30 atoms, 12 k-points): 46 s on 4 vCPUs (Intel Xeon).", "Our DFT code, HSE06 single point (30 atoms, 12 k-points): 3.4 min on 32 vCPUs (Intel Xeon).", "Our DFT code, r²SCAN single point with band energies (30 atoms, 36 k-points, bands at 4 k-points): 12 s on 16 vCPUs (AMD EPYC).", "Our DFT code, r²SCAN DFPT Γ-point phonons, permittivity and Born charges with their ground state (30 atoms, 36 k-points, further k-points of its own for the field's response): 5.4 min on 16 vCPUs (AMD EPYC).", "pydefect, finite-size charge corrections, 38 runs: 1 to 4 s each on 4 vCPUs, summing to 91 s.", "Its runs, timed or not, include those on the perfect crystal, and the semilocal search for the defect's structures."]}}